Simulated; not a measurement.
{"material": "amorphous Ca₀.₈Ta₀.₂O₁.₁₁N₀.₁₂ on GaN", "family": "amorphous insulators on GaN and silicon carbide", "design": {"channel": "GaN", "host": "Ca", "guest": "Ta", "share": 0.2, "nitrogen": 0.1}, "what": "one periodic stack of amorphous Ca₀.₈Ta₀.₂O₁.₁₁N₀.₁₂ and GaN(0001), with two interfaces", "formula": "Ca40Ga120Ta10H18N126O65", "method": "Quenched from the melt with the learned potential PET-MAD, and partly relaxed in r²SCAN with the channel's inner planes held. The barriers use this stack's line-up, HSE06 edges for the channel, and dielectric-dependent PBE0 edges for the vibrating glass. The channel is two mirrored halves, whose backs are capped with hydrogen and face each other across a gap.", "check_against_measurements": {"summary": "Barriers for holes were compared with 18 photoemission values from three groups, mostly of simple oxides on GaN. A change of insulator within one group's values was 0.63 eV off, against 1.03 eV for predicting no change, but among the metal oxides alone it was hardly better than predicting no change. Barriers for electrons failed the same check (1.6 eV off, no better than no change), and oxynitrides, the interface's own dipole and the other properties are unchecked.", "properties": {"barrier for holes": {"bar": "missed, with an error in a change of 0.63 eV, where 0.5 was allowed and predicting no change gives 1.03", "least_change_taken_as_resolved": "0.65 eV"}}, "failed": {"barrier for electrons": "an error in a change of 1.63 eV, against a bar of 0.50 and 1.60 for predicting no change"}}, "known_limit": "Against 12 measured cases on GaN and SiC, ten of this method's conduction edges were within about 0.8 eV, as often high as low. MgO's was about 3 eV too low, and that of an oxide of Al and Ti 1.5 eV too high. So a change in the barrier for electrons between insulators was no better than predicting none.", "caveats": ["By our own rule, a cell is partly crystallised if its cations' strongest Bragg peak is over half a perfect crystal's. Glassy ones have 0.15 to 0.4 of it, and some lie between.", "The hybrid's gaps of these glasses can miss those of real films by about 2 eV either way. Silica's is 9.9 eV against a measured 8.9 (Afanas'ev and Stesmans, 2000), and MgO's barriers on GaN are 2.3 eV for holes and 0.1 for electrons, against a measured 1.2 and 2.8 (Supardan and colleagues, 2019)."], "quench_ps": 13.8, "partly_crystallised": false, "strongest_bragg_peak_of_the_cations": 0.253, "barriers_ev": {"electrons": 1.133, "holes": 0.424}, "r2scan_gap_at_one_k_point_ev": 1.677, "largest_force_left_ev_angstrom": 0.308, "structure_from_learned_potential": {"lattice_angstrom": [[9.567, 5.524, 0.0], [-9.567, 5.524, 0.0], [0.0, 0.0, 49.412]], "sites_fractional": [["Ga", 0.0087, 0.5035, 0.5672], ["Ga", 0.1682, 0.8395, 0.5683], ["Ga", 0.0012, 0.0118, 0.5707], ["Ga", 0.171, 0.3365, 0.5592], ["Ga", 0.331, 0.6722, 0.5703], ["Ga", 0.3367, 0.1759, 0.5711], ["Ga", 0.4981, 0.5022, 0.571], ["Ga", 0.6701, 0.831, 0.5674], ["Ga", 0.502, 0.9975, 0.557], ["Ga", 0.6566, 0.329, 0.5678], ["Ga", 0.8356, 0.6682, 0.5725], ["Ga", 0.8292, 0.1637, 0.5715], ["N", 0.1684, 0.6732, 0.5543], ["N", 0.3377, 0.0081, 0.5547], ["N", 0.1712, 0.1683, 0.5546], ["N", 0.3347, 0.5082, 0.5547], ["N", 0.5007, 0.8294, 0.5538], ["N", 0.4961, 0.3369, 0.5549], ["N", 0.6685, 0.6618, 0.5557], ["N", 0.834, 0.0046, 0.5555], ["N", 0.6702, 0.1679, 0.5543], ["N", 0.8339, 0.4975, 0.5569], ["N", 0.999, 0.8403, 0.557], ["N", 0.9974, 0.3284, 0.555], ["Ga", 0.1675, 0.6679, 0.5154], ["Ga", 0.3306, 0.0011, 0.5146], ["Ga", 0.167, 0.1638, 0.5148], ["Ga", 0.3368, 0.5037, 0.5149], ["Ga", 0.5002, 0.8295, 0.5141], ["Ga", 0.4988, 0.3339, 0.5159], ["Ga", 0.6676, 0.6648, 0.5164], ["Ga", 0.8339, 0.0011, 0.5161], ["Ga", 0.6707, 0.1702, 0.5143], ["Ga", 0.8333, 0.501, 0.5166], ["Ga", 0.9982, 0.8334, 0.5168], ["Ga", 0.9972, 0.3323, 0.5148], ["N", 0.0, 0.5, 0.5023], ["N", 0.1667, 0.8333, 0.5023], ["N", 0.0, 0.0, 0.5023], ["N", 0.1667, 0.3333, 0.5023], ["N", 0.3333, 0.6667, 0.5023], ["N", 0.3333, 0.1667, 0.5023], ["N", 0.5, 0.5, 0.5023], ["N", 0.6667, 0.8333, 0.5023], ["N", 0.5, 0.0, 0.5023], ["N", 0.6667, 0.3333, 0.5023], ["N", 0.8333, 0.6667, 0.5023], ["N", 0.8333, 0.1667, 0.5023], ["Ga", 0.0, 0.5, 0.4627], ["Ga", 0.1667, 0.8333, 0.4627], ["Ga", 0.0, 0.0, 0.4627], ["Ga", 0.1667, 0.3333, 0.4627], ["Ga", 0.3333, 0.6667, 0.4627], ["Ga", 0.3333, 0.1667, 0.4627], ["Ga", 0.5, 0.5, 0.4627], ["Ga", 0.6667, 0.8333, 0.4627], ["Ga", 0.5, 0.0, 0.4627], ["Ga", 0.6667, 0.3333, 0.4627], ["Ga", 0.8333, 0.6667, 0.4627], ["Ga", 0.8333, 0.1667, 0.4627], ["N", 0.1667, 0.6667, 0.4498], ["N", 0.3333, 1.0, 0.4498], ["N", 0.1667, 0.1667, 0.4498], ["N", 0.3333, 0.5, 0.4498], ["N", 0.5, 0.8333, 0.4498], ["N", 0.5, 0.3333, 0.4498], ["N", 0.6667, 0.6667, 0.4498], ["N", 0.8333, 1.0, 0.4498], ["N", 0.6667, 0.1667, 0.4498], ["N", 0.8333, 0.5, 0.4498], ["N", 0.0, 0.8333, 0.4498], ["N", 1.0, 0.3333, 0.4498], ["Ga", 0.1667, 0.6667, 0.4101], ["Ga", 0.3333, 1.0, 0.4101], ["Ga", 0.1667, 0.1667, 0.4101], ["Ga", 0.3333, 0.5, 0.4101], ["Ga", 0.5, 0.8333, 0.4101], ["Ga", 0.5, 0.3333, 0.4101], ["Ga", 0.6667, 0.6667, 0.4101], ["Ga", 0.8333, 1.0, 0.4101], ["Ga", 0.6667, 0.1667, 0.4101], ["Ga", 0.8333, 0.5, 0.4101], ["Ga", 0.0, 0.8333, 0.4101], ["Ga", 1.0, 0.3333, 0.4101], ["N", 0.0, 0.5, 0.3972], ["N", 0.1667, 0.8333, 0.3972], ["N", 0.0, 0.0, 0.3972], ["N", 0.1667, 0.3333, 0.3972], ["N", 0.3333, 0.6667, 0.3972], ["N", 0.3333, 0.1667, 0.3972], ["N", 0.5, 0.5, 0.3972], ["N", 0.6667, 0.8333, 0.3972], ["N", 0.5, 0.0, 0.3972], ["N", 0.6667, 0.3333, 0.3972], ["N", 0.8333, 0.6667, 0.3972], ["N", 0.8333, 0.1667, 0.3972], ["Ga", 0.0, 0.5, 0.3576], ["Ga", 0.1667, 0.8333, 0.3576], ["Ga", 0.0, 0.0, 0.3576], ["Ga", 0.1667, 0.3333, 0.3576], ["Ga", 0.3333, 0.6667, 0.3576], ["Ga", 0.3333, 0.1667, 0.3576], ["Ga", 0.5, 0.5, 0.3576], ["Ga", 0.6667, 0.8333, 0.3576], ["Ga", 0.5, 0.0, 0.3576], ["Ga", 0.6667, 0.3333, 0.3576], ["Ga", 0.8333, 0.6667, 0.3576], ["Ga", 0.8333, 0.1667, 0.3576], ["N", 0.1667, 0.6667, 0.3446], ["N", 0.3333, 1.0, 0.3446], ["N", 0.1667, 0.1667, 0.3446], ["N", 0.3333, 0.5, 0.3446], ["N", 0.5, 0.8333, 0.3446], ["N", 0.5, 0.3333, 0.3446], ["N", 0.6667, 0.6667, 0.3446], ["N", 0.8333, 1.0, 0.3446], ["N", 0.6667, 0.1667, 0.3446], ["N", 0.8333, 0.5, 0.3446], ["N", 0.0, 0.8333, 0.3446], ["N", 1.0, 0.3333, 0.3446], ["H", 0.3333, 1.0, 0.324], ["H", 0.1667, 0.1667, 0.324], ["H", 0.3333, 0.5, 0.324], ["H", 0.5, 0.8333, 0.324], ["H", 0.6667, 0.6667, 0.324], ["H", 0.6667, 0.1667, 0.324], ["H", 0.8333, 0.5, 0.324], ["H", 0.0, 0.8333, 0.324], ["H", 1.0, 0.3333, 0.324], ["Ga", 0.0009, 0.4973, 0.9961], ["Ga", 0.1667, 0.8235, 0.0009], ["Ga", 0.0079, 0.9984, 0.9975], ["Ga", 0.1684, 0.3255, 0.9959], ["Ga", 0.3326, 0.665, 0.9999], ["Ga", 0.3329, 0.1621, 0.9982], ["Ga", 0.5022, 0.4934, 0.0054], ["Ga", 0.6611, 0.8244, 0.9978], ["Ga", 0.4945, 0.9923, 0.9958], ["Ga", 0.6683, 0.3436, 0.9985], ["Ga", 0.8344, 0.6613, 0.0058], ["Ga", 0.8309, 0.1628, 0.0057], ["N", 0.1644, 0.6561, 0.0139], ["N", 0.3321, 0.9952, 0.0124], ["N", 0.1676, 0.1637, 0.0125], ["N", 0.3341, 0.4958, 0.0115], ["N", 0.501, 0.8312, 0.0123], ["N", 0.4975, 0.3264, 0.0143], ["N", 0.6676, 0.6626, 0.014], ["N", 0.8326, 0.9937, 0.0109], ["N", 0.6644, 0.1687, 0.0108], ["N", 0.8392, 0.4977, 0.0136], ["N", 0.0001, 0.8298, 0.0132], ["N", 0.0019, 0.33, 0.0113], ["Ga", 0.166, 0.6651, 0.0525], ["Ga", 0.3337, 0.9999, 0.0517], ["Ga", 0.1675, 0.1669, 0.0516], ["Ga", 0.3316, 0.4993, 0.0523], ["Ga", 0.4999, 0.8338, 0.0517], ["Ga", 0.4991, 0.3306, 0.0533], ["Ga", 0.6667, 0.6672, 0.0539], ["Ga", 0.8338, 0.9976, 0.0522], ["Ga", 0.6639, 0.1664, 0.052], ["Ga", 0.8347, 0.4981, 0.053], ["Ga", 0.0019, 0.8347, 0.053], ["Ga", 0.0025, 0.3353, 0.0519], ["N", 0.0, 0.5, 0.0655], ["N", 0.1667, 0.8333, 0.0655], ["N", 0.0, 0.0, 0.0655], ["N", 0.1667, 0.3333, 0.0655], ["N", 0.3333, 0.6667, 0.0655], ["N", 0.3333, 0.1667, 0.0655], ["N", 0.5, 0.5, 0.0655], ["N", 0.6667, 0.8333, 0.0655], ["N", 0.5, 0.0, 0.0655], ["N", 0.6667, 0.3333, 0.0655], ["N", 0.8333, 0.6667, 0.0655], ["N", 0.8333, 0.1667, 0.0655], ["Ga", 0.0, 0.5, 0.1051], ["Ga", 0.1667, 0.8333, 0.1051], ["Ga", 0.0, 0.0, 0.1051], ["Ga", 0.1667, 0.3333, 0.1051], ["Ga", 0.3333, 0.6667, 0.1051], ["Ga", 0.3333, 0.1667, 0.1051], ["Ga", 0.5, 0.5, 0.1051], ["Ga", 0.6667, 0.8333, 0.1051], ["Ga", 0.5, 0.0, 0.1051], ["Ga", 0.6667, 0.3333, 0.1051], ["Ga", 0.8333, 0.6667, 0.1051], ["Ga", 0.8333, 0.1667, 0.1051], ["N", 0.1667, 0.6667, 0.1181], ["N", 0.3333, 1.0, 0.1181], ["N", 0.1667, 0.1667, 0.1181], ["N", 0.3333, 0.5, 0.1181], ["N", 0.5, 0.8333, 0.1181], ["N", 0.5, 0.3333, 0.1181], ["N", 0.6667, 0.6667, 0.1181], ["N", 0.8333, 1.0, 0.1181], ["N", 0.6667, 0.1667, 0.1181], ["N", 0.8333, 0.5, 0.1181], ["N", 0.0, 0.8333, 0.1181], ["N", 1.0, 0.3333, 0.1181], ["Ga", 0.1667, 0.6667, 0.1577], ["Ga", 0.3333, 1.0, 0.1577], ["Ga", 0.1667, 0.1667, 0.1577], ["Ga", 0.3333, 0.5, 0.1577], ["Ga", 0.5, 0.8333, 0.1577], ["Ga", 0.5, 0.3333, 0.1577], ["Ga", 0.6667, 0.6667, 0.1577], ["Ga", 0.8333, 1.0, 0.1577], ["Ga", 0.6667, 0.1667, 0.1577], ["Ga", 0.8333, 0.5, 0.1577], ["Ga", 0.0, 0.8333, 0.1577], ["Ga", 1.0, 0.3333, 0.1577], ["N", 0.0, 0.5, 0.1706], ["N", 0.1667, 0.8333, 0.1706], ["N", 0.0, 0.0, 0.1706], ["N", 0.1667, 0.3333, 0.1706], ["N", 0.3333, 0.6667, 0.1706], ["N", 0.3333, 0.1667, 0.1706], ["N", 0.5, 0.5, 0.1706], ["N", 0.6667, 0.8333, 0.1706], ["N", 0.5, 0.0, 0.1706], ["N", 0.6667, 0.3333, 0.1706], ["N", 0.8333, 0.6667, 0.1706], ["N", 0.8333, 0.1667, 0.1706], ["Ga", 0.0, 0.5, 0.2102], ["Ga", 0.1667, 0.8333, 0.2102], ["Ga", 0.0, 0.0, 0.2102], ["Ga", 0.1667, 0.3333, 0.2102], ["Ga", 0.3333, 0.6667, 0.2102], ["Ga", 0.3333, 0.1667, 0.2102], ["Ga", 0.5, 0.5, 0.2102], ["Ga", 0.6667, 0.8333, 0.2102], ["Ga", 0.5, 0.0, 0.2102], ["Ga", 0.6667, 0.3333, 0.2102], ["Ga", 0.8333, 0.6667, 0.2102], ["Ga", 0.8333, 0.1667, 0.2102], ["N", 0.1667, 0.6667, 0.2232], ["N", 0.3333, 1.0, 0.2232], ["N", 0.1667, 0.1667, 0.2232], ["N", 0.3333, 0.5, 0.2232], ["N", 0.5, 0.8333, 0.2232], ["N", 0.5, 0.3333, 0.2232], ["N", 0.6667, 0.6667, 0.2232], ["N", 0.8333, 1.0, 0.2232], ["N", 0.6667, 0.1667, 0.2232], ["N", 0.8333, 0.5, 0.2232], ["N", 0.0, 0.8333, 0.2232], ["N", 1.0, 0.3333, 0.2232], ["H", 0.3333, 1.0, 0.2438], ["H", 0.1667, 0.1667, 0.2438], ["H", 0.3333, 0.5, 0.2438], ["H", 0.5, 0.8333, 0.2438], ["H", 0.6667, 0.6667, 0.2438], ["H", 0.6667, 0.1667, 0.2438], ["H", 0.8333, 0.5, 0.2438], ["H", 0.0, 0.8333, 0.2438], ["H", 1.0, 0.3333, 0.2438], ["O", 0.8409, 0.049, 0.6785], ["Ta", 0.8321, 0.6736, 0.6474], ["O", 0.9129, 0.218, 0.8841], ["O", 0.4995, 0.0135, 0.7078], ["O", 0.8245, 0.6888, 0.9205], ["O", 0.5098, 0.8749, 0.813], ["Ca", 0.1619, 0.6907, 0.6293], ["O", 0.3717, 0.1053, 0.9092], ["N", 0.9992, 0.4924, 0.958], ["O", 0.1672, 0.3138, 0.9596], ["Ca", 0.671, 0.8461, 0.7871], ["O", 0.6318, 0.0782, 0.874], ["Ca", 0.4717, 0.762, 0.7239], ["O", 0.7465, 0.798, 0.7106], ["O", 0.5376, 0.2253, 0.7437], ["Ca", 0.1434, 0.9936, 0.63], ["Ca", 0.5039, 0.6866, 0.6289], ["O", 0.6192, 0.2853, 0.6036], ["Ca", 0.4573, 0.2857, 0.7796], ["Ca", 0.336, 0.1552, 0.8684], ["Ca", 0.7972, 0.3407, 0.8658], ["O", 0.0367, 0.5516, 0.7106], ["O", 0.027, 0.4987, 0.8576], ["O", 0.7582, 0.5013, 0.7109], ["O", 0.5254, 0.3019, 0.8423], ["O", 0.5315, 0.1411, 0.6578], ["O", 0.3323, 0.1661, 0.6083], ["O", 0.4174, 0.3394, 0.6841], ["O", 0.7837, 0.2803, 0.7011], ["Ca", 0.2655, 0.3313, 0.7152], ["Ta", 0.7544, 0.0429, 0.8966], ["O", 0.1585, 0.7866, 0.9649], ["O", 0.2017, 0.8692, 0.604], ["O", 0.7051, 0.3735, 0.908], ["Ta", 0.2137, 0.3602, 0.7936], ["Ta", 0.587, 0.4886, 0.8326], ["Ca", 0.9988, 0.3091, 0.935], ["Ca", 0.9915, 0.4803, 0.8128], ["Ca", 0.2976, 0.8278, 0.8018], ["O", 0.3595, 0.7496, 0.6845], ["O", 0.3507, 0.1736, 0.9618], ["O", 0.4587, 0.4859, 0.6067], ["Ca", 0.8481, 0.6923, 0.7392], ["O", 0.3196, 0.6618, 0.9626], ["Ca", 0.306, 0.2898, 0.9286], ["O", 0.192, 0.5156, 0.9164], ["O", 0.0255, 0.8665, 0.7161], ["Ta", 0.9129, 0.9351, 0.6941], ["Ca", 0.5819, 0.5565, 0.697], ["Ca", 0.839, 0.1548, 0.7961], ["O", 0.4201, 0.5453, 0.7269], ["Ca", 0.1572, 0.7821, 0.6985], ["Ca", 0.7841, 0.3706, 0.7489], ["Ca", 0.0748, 0.0118, 0.753], ["Ta", 0.6923, 0.5015, 0.9302], ["O", 0.793, 0.0868, 0.9327], ["Ca", 0.887, 0.6974, 0.8019], ["N", 0.9394, 0.8764, 0.6586], ["Ca", 0.5937, 0.8427, 0.8482], ["O", 0.4949, 0.9916, 0.9597], ["O", 0.9914, 0.6545, 0.665], ["Ca", 0.817, 0.9678, 0.6311], ["Ca", 0.7503, 0.1676, 0.659], ["O", 0.9218, 0.5759, 0.7681], ["Ca", 0.2008, 0.9634, 0.9397], ["Ca", 0.9863, 0.0963, 0.8537], ["Ca", 0.1163, 0.5724, 0.7531], ["Ca", 0.4065, 0.931, 0.8939], ["Ca", 0.1049, 0.7267, 0.8624], ["N", 0.8552, 0.6571, 0.6105], ["O", 0.1856, 0.7666, 0.911], ["O", 0.64, 0.5218, 0.7963], ["Ta", 0.8876, 0.4689, 0.6857], ["O", 0.5245, 0.4996, 0.9196], ["O", 0.7749, 0.2764, 0.8206], ["O", 0.8279, 0.181, 0.6095], ["O", 0.6758, 0.8238, 0.6031], ["Ta", 0.1626, 0.6398, 0.9412], ["O", 0.4272, 0.0683, 0.7877], ["Ca", 0.4525, 0.0558, 0.6157], ["O", 0.3376, 0.6961, 0.6063], ["O", 0.0313, 0.108, 0.7168], ["Ta", 0.4485, 0.9374, 0.672], ["O", 0.5383, 0.6097, 0.8508], ["O", 0.7679, 0.5841, 0.8482], ["O", 0.1899, 0.2292, 0.8807], ["O", 0.0419, 0.49, 0.6031], ["O", 0.5753, 0.9299, 0.6476], ["O", 0.6499, 0.6428, 0.6547], ["O", 0.6517, 0.7721, 0.963], ["O", 0.5818, 0.8419, 0.8988], ["Ca", 0.5439, 0.1841, 0.9402], ["Ta", 0.4864, 0.022, 0.7528], ["Ca", 0.829, 0.4176, 0.6193], ["Ca", 0.5016, 0.3575, 0.6359], ["N", 0.6644, 0.4198, 0.9647], ["O", 0.7987, 0.9603, 0.8252], ["O", 0.0794, 0.7155, 0.8179], ["O", 0.8789, 0.8504, 0.772], ["O", 0.2343, 0.2549, 0.7647], ["Ca", 0.5447, 0.0959, 0.8285], ["Ca", 0.1522, 0.414, 0.8753], ["Ca", 0.5524, 0.2515, 0.6978], ["O", 0.3203, 0.9446, 0.854], ["O", 0.8473, 0.9404, 0.8871], ["O", 0.025, 0.9799, 0.9616], ["O", 0.2768, 0.9088, 0.6577], ["N", 0.3285, 0.8326, 0.7499], ["N", 0.653, 0.0126, 0.7578], ["Ca", 0.8395, 0.8891, 0.9384], ["O", 0.0201, 0.0761, 0.6062], ["O", 0.9526, 0.3117, 0.7606], ["Ca", 0.0494, 0.3121, 0.622], ["O", 0.9474, 0.3826, 0.657], ["Ca", 0.8483, 0.1471, 0.7257], ["Ca", 0.48, 0.6794, 0.9331], ["Ca", 0.7154, 0.7006, 0.8822], ["O", 0.2128, 0.5273, 0.7904], ["O", 0.0656, 0.2551, 0.8167], ["O", 0.3701, 0.391, 0.8125], ["O", 0.7412, 0.459, 0.6578]]}, "structure_after_r2scan": {"lattice_angstrom": [[9.567, 5.524, 0.0], [-9.567, 5.524, 0.0], [0.0, 0.0, 49.412]], "sites_fractional": [["Ga", 0.0057, 0.502, 0.5682], ["Ga", 0.1674, 0.8389, 0.5683], ["Ga", 0.9991, 0.0105, 0.5705], ["Ga", 0.1693, 0.3355, 0.5601], ["Ga", 0.3289, 0.6705, 0.5703], ["Ga", 0.3351, 0.1748, 0.5712], ["Ga", 0.4971, 0.5018, 0.571], ["Ga", 0.6676, 0.832, 0.5676], ["Ga", 0.5007, 0.9978, 0.5575], ["Ga", 0.6553, 0.3285, 0.5684], ["Ga", 0.8345, 0.6679, 0.5729], ["Ga", 0.828, 0.1632, 0.572], ["N", 0.1656, 0.6711, 0.5547], ["N", 0.3364, 0.0078, 0.5547], ["N", 0.1695, 0.1677, 0.5548], ["N", 0.3333, 0.5067, 0.5549], ["N", 0.4977, 0.829, 0.5538], ["N", 0.4952, 0.3365, 0.5551], ["N", 0.668, 0.6636, 0.5562], ["N", 0.8325, 0.0042, 0.5554], ["N", 0.6692, 0.1679, 0.5546], ["N", 0.8321, 0.4976, 0.5572], ["N", 0.9978, 0.8392, 0.557], ["N", 0.9964, 0.3287, 0.5554], ["Ga", 0.1669, 0.6674, 0.5157], ["Ga", 0.3306, 0.0012, 0.5148], ["Ga", 0.1669, 0.1642, 0.515], ["Ga", 0.3363, 0.5033, 0.5151], ["Ga", 0.4998, 0.8295, 0.5143], ["Ga", 0.4987, 0.334, 0.5161], ["Ga", 0.6676, 0.6651, 0.5167], ["Ga", 0.8338, 0.0012, 0.5162], ["Ga", 0.6706, 0.1702, 0.5147], ["Ga", 0.8331, 0.501, 0.5169], ["Ga", 0.9979, 0.8334, 0.5169], ["Ga", 0.9973, 0.3325, 0.5151], ["N", 0.0, 0.5, 0.5023], ["N", 0.1667, 0.8333, 0.5023], ["N", 0.0, 0.0, 0.5023], ["N", 0.1667, 0.3333, 0.5023], ["N", 0.3333, 0.6667, 0.5023], ["N", 0.3333, 0.1667, 0.5023], ["N", 0.5, 0.5, 0.5023], ["N", 0.6667, 0.8333, 0.5023], ["N", 0.5, 0.0, 0.5023], ["N", 0.6667, 0.3333, 0.5023], ["N", 0.8333, 0.6667, 0.5023], ["N", 0.8333, 0.1667, 0.5023], ["Ga", 0.0, 0.5, 0.4627], ["Ga", 0.1667, 0.8333, 0.4627], ["Ga", 0.0, 0.0, 0.4627], ["Ga", 0.1667, 0.3333, 0.4627], ["Ga", 0.3333, 0.6667, 0.4627], ["Ga", 0.3333, 0.1667, 0.4627], ["Ga", 0.5, 0.5, 0.4627], ["Ga", 0.6667, 0.8333, 0.4627], ["Ga", 0.5, 0.0, 0.4627], ["Ga", 0.6667, 0.3333, 0.4627], ["Ga", 0.8333, 0.6667, 0.4627], ["Ga", 0.8333, 0.1667, 0.4627], ["N", 0.1667, 0.6667, 0.4498], ["N", 0.3333, 1.0, 0.4498], ["N", 0.1667, 0.1667, 0.4498], ["N", 0.3333, 0.5, 0.4498], ["N", 0.5, 0.8333, 0.4498], ["N", 0.5, 0.3333, 0.4498], ["N", 0.6667, 0.6667, 0.4498], ["N", 0.8333, 1.0, 0.4498], ["N", 0.6667, 0.1667, 0.4498], ["N", 0.8333, 0.5, 0.4498], ["N", 0.0, 0.8333, 0.4498], ["N", 1.0, 0.3333, 0.4498], ["Ga", 0.1667, 0.6667, 0.4101], ["Ga", 0.3333, 1.0, 0.4101], ["Ga", 0.1667, 0.1667, 0.4101], ["Ga", 0.3333, 0.5, 0.4101], ["Ga", 0.5, 0.8333, 0.4101], ["Ga", 0.5, 0.3333, 0.4101], ["Ga", 0.6667, 0.6667, 0.4101], ["Ga", 0.8333, 1.0, 0.4101], ["Ga", 0.6667, 0.1667, 0.4101], ["Ga", 0.8333, 0.5, 0.4101], ["Ga", 0.0, 0.8333, 0.4101], ["Ga", 1.0, 0.3333, 0.4101], ["N", 0.0, 0.5, 0.3972], ["N", 0.1667, 0.8333, 0.3972], ["N", 0.0, 0.0, 0.3972], ["N", 0.1667, 0.3333, 0.3972], ["N", 0.3333, 0.6667, 0.3972], ["N", 0.3333, 0.1667, 0.3972], ["N", 0.5, 0.5, 0.3972], ["N", 0.6667, 0.8333, 0.3972], ["N", 0.5, 0.0, 0.3972], ["N", 0.6667, 0.3333, 0.3972], ["N", 0.8333, 0.6667, 0.3972], ["N", 0.8333, 0.1667, 0.3972], ["Ga", 0.0, 0.5, 0.3576], ["Ga", 0.1667, 0.8333, 0.3576], ["Ga", 0.0, 0.0, 0.3576], ["Ga", 0.1667, 0.3333, 0.3576], ["Ga", 0.3333, 0.6667, 0.3576], ["Ga", 0.3333, 0.1667, 0.3576], ["Ga", 0.5, 0.5, 0.3576], ["Ga", 0.6667, 0.8333, 0.3576], ["Ga", 0.5, 0.0, 0.3576], ["Ga", 0.6667, 0.3333, 0.3576], ["Ga", 0.8333, 0.6667, 0.3576], ["Ga", 0.8333, 0.1667, 0.3576], ["N", 0.1667, 0.6667, 0.3446], ["N", 0.3333, 1.0, 0.3446], ["N", 0.1667, 0.1667, 0.3446], ["N", 0.3333, 0.5, 0.3446], ["N", 0.5, 0.8333, 0.3446], ["N", 0.5, 0.3333, 0.3446], ["N", 0.6667, 0.6667, 0.3446], ["N", 0.8333, 1.0, 0.3446], ["N", 0.6667, 0.1667, 0.3446], ["N", 0.8333, 0.5, 0.3446], ["N", 0.0, 0.8333, 0.3446], ["N", 1.0, 0.3333, 0.3446], ["H", 0.3333, 1.0, 0.324], ["H", 0.1667, 0.1667, 0.324], ["H", 0.3333, 0.5, 0.324], ["H", 0.5, 0.8333, 0.324], ["H", 0.6667, 0.6667, 0.324], ["H", 0.6667, 0.1667, 0.324], ["H", 0.8333, 0.5, 0.324], ["H", 0.0, 0.8333, 0.324], ["H", 1.0, 0.3333, 0.324], ["Ga", 0.0008, 0.4992, 0.997], ["Ga", 0.1606, 0.8223, 0.002], ["Ga", 0.0084, 0.9977, 0.9979], ["Ga", 0.1682, 0.3273, 0.9962], ["Ga", 0.3329, 0.6648, 0.9999], ["Ga", 0.3362, 0.1701, 0.9995], ["Ga", 0.5163, 0.4996, 0.0004], ["Ga", 0.6623, 0.8269, 0.9984], ["Ga", 0.4883, 0.9931, 0.9944], ["Ga", 0.6706, 0.3526, 0.0007], ["Ga", 0.8198, 0.6506, 0.0002], ["Ga", 0.8317, 0.1661, 0.0051], ["N", 0.1663, 0.658, 0.0141], ["N", 0.3289, 0.9969, 0.0121], ["N", 0.1674, 0.1653, 0.0128], ["N", 0.34, 0.497, 0.0101], ["N", 0.5001, 0.836, 0.0114], ["N", 0.4997, 0.3308, 0.015], ["N", 0.6674, 0.6695, 0.0148], ["N", 0.834, 0.9979, 0.0108], ["N", 0.6625, 0.1702, 0.009], ["N", 0.842, 0.4999, 0.0146], ["N", 0.991, 0.8234, 0.0123], ["N", 0.0024, 0.3324, 0.0117], ["Ga", 0.1662, 0.665, 0.0527], ["Ga", 0.3331, 0.0001, 0.0516], ["Ga", 0.167, 0.1668, 0.0518], ["Ga", 0.3343, 0.4992, 0.0511], ["Ga", 0.4999, 0.8342, 0.0513], ["Ga", 0.4991, 0.3327, 0.0534], ["Ga", 0.6669, 0.6671, 0.0532], ["Ga", 0.8338, 0.9976, 0.052], ["Ga", 0.6635, 0.1668, 0.0517], ["Ga", 0.8356, 0.5008, 0.0531], ["Ga", 0.9981, 0.8316, 0.0519], ["Ga", 0.0027, 0.3359, 0.052], ["N", 0.0, 0.5, 0.0655], ["N", 0.1667, 0.8333, 0.0655], ["N", 0.0, 0.0, 0.0655], ["N", 0.1667, 0.3333, 0.0655], ["N", 0.3333, 0.6667, 0.0655], ["N", 0.3333, 0.1667, 0.0655], ["N", 0.5, 0.5, 0.0655], ["N", 0.6667, 0.8333, 0.0655], ["N", 0.5, 0.0, 0.0655], ["N", 0.6667, 0.3333, 0.0655], ["N", 0.8333, 0.6667, 0.0655], ["N", 0.8333, 0.1667, 0.0655], ["Ga", 0.0, 0.5, 0.1051], ["Ga", 0.1667, 0.8333, 0.1051], ["Ga", 0.0, 0.0, 0.1051], ["Ga", 0.1667, 0.3333, 0.1051], ["Ga", 0.3333, 0.6667, 0.1051], ["Ga", 0.3333, 0.1667, 0.1051], ["Ga", 0.5, 0.5, 0.1051], ["Ga", 0.6667, 0.8333, 0.1051], ["Ga", 0.5, 0.0, 0.1051], ["Ga", 0.6667, 0.3333, 0.1051], ["Ga", 0.8333, 0.6667, 0.1051], ["Ga", 0.8333, 0.1667, 0.1051], ["N", 0.1667, 0.6667, 0.1181], ["N", 0.3333, 1.0, 0.1181], ["N", 0.1667, 0.1667, 0.1181], ["N", 0.3333, 0.5, 0.1181], ["N", 0.5, 0.8333, 0.1181], ["N", 0.5, 0.3333, 0.1181], ["N", 0.6667, 0.6667, 0.1181], ["N", 0.8333, 1.0, 0.1181], ["N", 0.6667, 0.1667, 0.1181], ["N", 0.8333, 0.5, 0.1181], ["N", 0.0, 0.8333, 0.1181], ["N", 1.0, 0.3333, 0.1181], ["Ga", 0.1667, 0.6667, 0.1577], ["Ga", 0.3333, 1.0, 0.1577], ["Ga", 0.1667, 0.1667, 0.1577], ["Ga", 0.3333, 0.5, 0.1577], ["Ga", 0.5, 0.8333, 0.1577], ["Ga", 0.5, 0.3333, 0.1577], ["Ga", 0.6667, 0.6667, 0.1577], ["Ga", 0.8333, 1.0, 0.1577], ["Ga", 0.6667, 0.1667, 0.1577], ["Ga", 0.8333, 0.5, 0.1577], ["Ga", 0.0, 0.8333, 0.1577], ["Ga", 1.0, 0.3333, 0.1577], ["N", 0.0, 0.5, 0.1706], ["N", 0.1667, 0.8333, 0.1706], ["N", 0.0, 0.0, 0.1706], ["N", 0.1667, 0.3333, 0.1706], ["N", 0.3333, 0.6667, 0.1706], ["N", 0.3333, 0.1667, 0.1706], ["N", 0.5, 0.5, 0.1706], ["N", 0.6667, 0.8333, 0.1706], ["N", 0.5, 0.0, 0.1706], ["N", 0.6667, 0.3333, 0.1706], ["N", 0.8333, 0.6667, 0.1706], ["N", 0.8333, 0.1667, 0.1706], ["Ga", 0.0, 0.5, 0.2102], ["Ga", 0.1667, 0.8333, 0.2102], ["Ga", 0.0, 0.0, 0.2102], ["Ga", 0.1667, 0.3333, 0.2102], ["Ga", 0.3333, 0.6667, 0.2102], ["Ga", 0.3333, 0.1667, 0.2102], ["Ga", 0.5, 0.5, 0.2102], ["Ga", 0.6667, 0.8333, 0.2102], ["Ga", 0.5, 0.0, 0.2102], ["Ga", 0.6667, 0.3333, 0.2102], ["Ga", 0.8333, 0.6667, 0.2102], ["Ga", 0.8333, 0.1667, 0.2102], ["N", 0.1667, 0.6667, 0.2232], ["N", 0.3333, 1.0, 0.2232], ["N", 0.1667, 0.1667, 0.2232], ["N", 0.3333, 0.5, 0.2232], ["N", 0.5, 0.8333, 0.2232], ["N", 0.5, 0.3333, 0.2232], ["N", 0.6667, 0.6667, 0.2232], ["N", 0.8333, 1.0, 0.2232], ["N", 0.6667, 0.1667, 0.2232], ["N", 0.8333, 0.5, 0.2232], ["N", 0.0, 0.8333, 0.2232], ["N", 1.0, 0.3333, 0.2232], ["H", 0.3333, 1.0, 0.2438], ["H", 0.1667, 0.1667, 0.2438], ["H", 0.3333, 0.5, 0.2438], ["H", 0.5, 0.8333, 0.2438], ["H", 0.6667, 0.6667, 0.2438], ["H", 0.6667, 0.1667, 0.2438], ["H", 0.8333, 0.5, 0.2438], ["H", 0.0, 0.8333, 0.2438], ["H", 1.0, 0.3333, 0.2438], ["O", 0.8452, 0.0501, 0.6772], ["Ta", 0.827, 0.6722, 0.6482], ["O", 0.9097, 0.2381, 0.8855], ["O", 0.4857, 0.023, 0.7102], ["O", 0.7945, 0.7076, 0.9168], ["O", 0.5177, 0.9193, 0.8125], ["Ca", 0.1582, 0.6914, 0.6295], ["O", 0.3692, 0.1267, 0.9102], ["N", 0.993, 0.4993, 0.9586], ["O", 0.151, 0.3097, 0.9599], ["Ca", 0.6499, 0.8388, 0.7913], ["O", 0.6271, 0.1168, 0.8789], ["Ca", 0.4478, 0.7665, 0.7264], ["O", 0.7357, 0.8054, 0.7117], ["O", 0.5231, 0.2396, 0.7458], ["Ca", 0.1387, 0.9926, 0.6299], ["Ca", 0.4989, 0.6869, 0.6289], ["O", 0.6161, 0.2844, 0.6041], ["Ca", 0.423, 0.2952, 0.7822], ["Ca", 0.3334, 0.1744, 0.869], ["Ca", 0.7993, 0.3608, 0.8698], ["O", 0.021, 0.5609, 0.7142], ["O", 0.0234, 0.5202, 0.8598], ["O", 0.7456, 0.504, 0.7129], ["O", 0.4877, 0.3213, 0.8354], ["O", 0.524, 0.146, 0.6596], ["O", 0.3294, 0.1655, 0.6084], ["O", 0.4084, 0.3456, 0.6844], ["O", 0.7806, 0.2833, 0.7057], ["Ca", 0.2581, 0.335, 0.7173], ["Ta", 0.7474, 0.0659, 0.8985], ["O", 0.1505, 0.7884, 0.9659], ["O", 0.2018, 0.8696, 0.604], ["O", 0.6955, 0.4028, 0.9144], ["Ta", 0.1563, 0.3545, 0.7908], ["Ta", 0.5351, 0.5131, 0.8303], ["Ca", 0.9959, 0.3222, 0.9346], ["Ca", 0.9712, 0.505, 0.8155], ["Ca", 0.2915, 0.8615, 0.807], ["O", 0.3309, 0.7582, 0.6882], ["O", 0.3694, 0.2041, 0.9633], ["O", 0.4626, 0.4895, 0.6068], ["Ca", 0.8204, 0.6981, 0.7436], ["O", 0.3153, 0.6677, 0.9625], ["Ca", 0.2909, 0.2919, 0.9292], ["O", 0.1833, 0.5268, 0.9159], ["O", 0.0065, 0.8613, 0.7198], ["Ta", 0.9065, 0.935, 0.6956], ["Ca", 0.5718, 0.5657, 0.6971], ["Ca", 0.8164, 0.145, 0.8026], ["O", 0.4097, 0.5543, 0.7256], ["Ca", 0.1321, 0.7877, 0.6967], ["Ca", 0.7632, 0.3728, 0.7505], ["Ca", 0.0658, 0.0197, 0.7553], ["Ta", 0.6765, 0.5362, 0.9331], ["O", 0.7758, 0.1125, 0.9344], ["Ca", 0.8612, 0.7201, 0.8074], ["N", 0.9398, 0.8711, 0.6609], ["Ca", 0.5385, 0.851, 0.8506], ["O", 0.4664, 0.9954, 0.9579], ["O", 0.9835, 0.6447, 0.6649], ["Ca", 0.8136, 0.9669, 0.6318], ["Ca", 0.7404, 0.1619, 0.6643], ["O", 0.8913, 0.5747, 0.7725], ["Ca", 0.222, 0.9809, 0.9441], ["Ca", 0.9827, 0.1088, 0.8581], ["Ca", 0.1105, 0.6278, 0.7569], ["Ca", 0.4052, 0.9525, 0.8976], ["Ca", 0.1087, 0.7451, 0.8659], ["N", 0.8521, 0.6584, 0.6113], ["O", 0.1852, 0.7826, 0.9125], ["O", 0.6132, 0.5963, 0.7967], ["Ta", 0.8762, 0.4695, 0.6886], ["O", 0.499, 0.5054, 0.9248], ["O", 0.7709, 0.292, 0.8243], ["O", 0.8244, 0.1803, 0.6099], ["O", 0.6619, 0.837, 0.6033], ["Ta", 0.1566, 0.6474, 0.9421], ["O", 0.4128, 0.0878, 0.7898], ["Ca", 0.4508, 0.0562, 0.6172], ["O", 0.3292, 0.6886, 0.6065], ["O", 0.0245, 0.108, 0.7173], ["Ta", 0.4326, 0.9436, 0.6746], ["O", 0.4876, 0.6205, 0.8533], ["O", 0.7201, 0.595, 0.8461], ["O", 0.1876, 0.2437, 0.8821], ["O", 0.0323, 0.4875, 0.6045], ["O", 0.5587, 0.9259, 0.6517], ["O", 0.6489, 0.6516, 0.6549], ["O", 0.6552, 0.7869, 0.9624], ["O", 0.5772, 0.8674, 0.8982], ["Ca", 0.5479, 0.2017, 0.9401], ["Ta", 0.4775, 0.0394, 0.756], ["Ca", 0.8212, 0.4123, 0.6219], ["Ca", 0.4936, 0.3544, 0.6366], ["N", 0.6763, 0.502, 0.9729], ["O", 0.7677, 0.9305, 0.8353], ["O", 0.0638, 0.7454, 0.8215], ["O", 0.865, 0.8703, 0.7748], ["O", 0.2169, 0.2568, 0.7648], ["Ca", 0.5424, 0.1328, 0.8293], ["Ca", 0.1562, 0.4329, 0.8743], ["Ca", 0.5419, 0.26, 0.6996], ["O", 0.3313, 0.9505, 0.8551], ["O", 0.8545, 0.9728, 0.8931], ["O", 0.0344, 0.9889, 0.9618], ["O", 0.2664, 0.9176, 0.6578], ["N", 0.321, 0.8485, 0.7545], ["N", 0.6516, 0.0458, 0.7607], ["Ca", 0.8476, 0.9132, 0.9386], ["O", 0.0134, 0.0698, 0.6062], ["O", 0.9768, 0.2823, 0.7681], ["Ca", 0.0376, 0.3107, 0.6248], ["O", 0.9314, 0.3758, 0.6598], ["Ca", 0.847, 0.1466, 0.7313], ["Ca", 0.4806, 0.7043, 0.9331], ["Ca", 0.7167, 0.7497, 0.8758], ["O", 0.1676, 0.5307, 0.7914], ["O", 0.0462, 0.2507, 0.8201], ["O", 0.3379, 0.4175, 0.8088], ["O", 0.7314, 0.4605, 0.6601]]}, "definitions": "The barrier for holes is the channel's valence edge less the insulator's, and that for electrons is the insulator's conduction edge less the channel's. By our own rule, the glass's valence edge passes over one filled level for every 20 anions, which in oxides usually puts it 0.2 to 0.7 eV under the highest, and with nitrogen can put it further. Its conduction edge passes over up to as many empty levels that are spread over fewer than ten atoms.", "run_times": ["r²SCAN and HSE06 on the channel's crystal (4 atoms): 11 s on 16 vCPUs (Intel Xeon).", "melt, quench and vibrations of the glass with PET-MAD, 6 runs (112 atoms): 2,282 to 2,369 s each on 4 vCPUs (AMD EPYC).", "r²SCAN relaxation of the glass in the DFT code, 6 runs (112 atoms): 209 to 995 s each on 16 vCPUs (AMD EPYC, Intel Xeon).", "levels of the glass in the DFT code, once with HSE06 and twice with dielectric-dependent PBE0, 6 runs (112 atoms): 305 to 668 s each on 16 vCPUs (AMD EPYC, Intel Xeon).", "melt and quench of the insulator on the channel with PET-MAD, 10 runs (289 atoms): 1,284 to 3,739 s each on 16 vCPUs (AMD EPYC).", "r²SCAN relaxation of the stack in the DFT code, 10 runs (379 atoms): 475 to 1,218 s each on 16 vCPUs (AMD EPYC, Intel Xeon)."]}